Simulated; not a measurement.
{"series": "Core levels after a step on α-cristobalite SiO₂(101) with 4.9 single silanols per nm²: a precursor of Mo binds at O–H and loses Cl as HCl", "what_changes": "the rest of the precursor", "about": "These values are gathered from the members' own records, and the series may have further members that aren't given here. A pair of members is compared in the methods that have both. The methods disagree on it if two put it in opposite orders, each by more than any stated margin, and it's otherwise too close to tell if one is within that margin. Signs are counted likewise. A percentage is null where the mean size is within the margin. Agreement between methods doesn't show that they're right.", "quantities": [{"quantity": "Mo 3d5/2 binding energy from the clean face's vacuum level, in eV", "methods_and_checks": ["Plane-wave PAW DFT in VASP 6.6.1, as the difference of total energies with and without a core hole, corrected on a surface for the hole's periodic images. Each functional takes the same structure, which r²SCAN+rVV10 in our DFT code relaxed, mostly from a learned potential's proposal. Each element's binding energies are tied to one measured line, so the functionals' agreement on their size shows little, and it's their changes between members that test them. The runs have a frozen core, and on our test molecules r²SCAN's 2p shifts of Al, Si, P and S were on average 6 to 7% larger than all-electron PySCF's, by up to 0.6 eV, and some metals' were off by as large a share or more. A small shift whose initial- and final-state parts nearly cancel can be off by a larger one. A member with unlike atoms of an element gives the sort that its note names. Unless the quantity names an element, that atom can be of another element from one member to the next, as the one that binds comes first. Outside metals each face has its own zero, its vacuum level, so a change of binding energy between faces includes that of their potentials, and spectra wouldn't show it as it stands. Members can differ in their site and coverage, and their own records have the known errors."], "members": [{"member": "MoCl₅", "note": "3d5/2 of Mo in Cl4Mo, bonded to 4 Cl, and to O of the surface; its own record has a doubt; its sort is unchecked against measurements. Its energy was slow to settle, probably as electrons drifted into a level that the hole pulls down, so every functional's value may include some or all of that transfer. Its values, but for PBEsol's, are from a second start, which stops sooner, with less transfer of electrons, and where a transfer is real the first may be the better.", "r²SCAN": 238.59, "HSE06": 239.34, "PBEsol": 237.99}, {"member": "MoOCl₄", "note": "3d5/2 of Mo in Cl3MoO, bonded to O and 3 Cl, and to O of the surface; its own record has a doubt; its sort is unchecked against measurements. Its energy was slow to settle, probably as electrons drifted into a level that the hole pulls down, so every functional's value may include some or all of that transfer. Its values, but for PBEsol's, are from a second start, which stops sooner, with less transfer of electrons, and where a transfer is real the first may be the better.", "HSE06": 240.36, "PBEsol": 238.95}]}, {"quantity": "Cl 2p3/2 binding energy from the clean face's vacuum level, in eV", "methods_and_checks": ["Plane-wave PAW DFT in VASP 6.6.1, as the difference of total energies with and without a core hole, corrected on a surface for the hole's periodic images. Each functional takes the same structure, which r²SCAN+rVV10 in our DFT code relaxed, mostly from a learned potential's proposal. Each element's binding energies are tied to one measured line, so the functionals' agreement on their size shows little, and it's their changes between members that test them. The runs have a frozen core, and on our test molecules r²SCAN's 2p shifts of Al, Si, P and S were on average 6 to 7% larger than all-electron PySCF's, by up to 0.6 eV, and some metals' were off by as large a share or more. A small shift whose initial- and final-state parts nearly cancel can be off by a larger one. A member with unlike atoms of an element gives the sort that its note names. Unless the quantity names an element, that atom can be of another element from one member to the next, as the one that binds comes first. Outside metals each face has its own zero, its vacuum level, so a change of binding energy between faces includes that of their potentials, and spectra wouldn't show it as it stands. Members can differ in their site and coverage, and their own records have the known errors."], "members": [{"member": "MoCl₅", "note": "2p3/2 of Cl in Cl4Mo, bonded to Mo; the mean of 2 at 204.84 and 2 at 205.42 in r²SCAN; its sort is unchecked against measurements", "r²SCAN": 205.13, "HSE06": 205.2, "PBEsol": 205.12}, {"member": "MoOCl₄", "note": "2p3/2 of Cl in Cl3MoO, bonded to Mo; its own record has a doubt; its sort is unchecked against measurements. Its energy was slow to settle, probably as electrons drifted into a level that the hole pulls down, so every functional's value may include some or all of that transfer.", "HSE06": 205.37, "PBEsol": 205.24}]}, {"quantity": "shift from the substrate's own line, of a surface atom that the species has changed, in eV", "methods_and_checks": ["Plane-wave PAW DFT in VASP 6.6.1, as the difference of total energies with and without a core hole, corrected on a surface for the hole's periodic images. Each functional takes the same structure, which r²SCAN+rVV10 in our DFT code relaxed, mostly from a learned potential's proposal. Each element's binding energies are tied to one measured line, so the functionals' agreement on their size shows little, and it's their changes between members that test them. The runs have a frozen core, and on our test molecules r²SCAN's 2p shifts of Al, Si, P and S were on average 6 to 7% larger than all-electron PySCF's, by up to 0.6 eV, and some metals' were off by as large a share or more. A small shift whose initial- and final-state parts nearly cancel can be off by a larger one. A member with unlike atoms of an element gives the sort that its note names. Unless the quantity names an element, that atom can be of another element from one member to the next, as the one that binds comes first. Outside metals each face has its own zero, its vacuum level, so a change of binding energy between faces includes that of their potentials, and spectra wouldn't show it as it stands. Members can differ in their site and coverage, and their own records have the known errors."], "members": [{"member": "MoCl₅", "note": "1s of surface O bonded to Si, and to Mo of the species; its sort is unchecked against measurements", "r²SCAN": 0.62, "HSE06": 0.66, "PBEsol": 0.61}, {"member": "MoOCl₄", "note": "1s of surface O bonded to Si, and to Mo of the species; its sort is unchecked against measurements", "r²SCAN": 0.12, "HSE06": 0.17, "PBEsol": 0.15}], "agreement": {"margin": 0.1, "all methods": {"on_each_member's_sign": {"agree": 2, "disagree": 0}, "on_each_pair's_order": {"agree": 1, "disagree": 0}}, "HSE06 against r²SCAN": {"on_each_member's_sign": {"agree": 2, "disagree": 0}, "on_each_pair's_order": {"agree": 1, "disagree": 0}, "mean_difference": 0.045, "mean_absolute_difference_as_percent_of_the_mean_size": 12.2, "mean_absolute_difference_in_changes_between_members_as_percent_of_their_mean_size": 2.0}, "PBEsol against r²SCAN": {"on_each_member's_sign": {"agree": 2, "disagree": 0}, "on_each_pair's_order": {"agree": 1, "disagree": 0}, "mean_difference": 0.01, "mean_absolute_difference_as_percent_of_the_mean_size": 5.4, "mean_absolute_difference_in_changes_between_members_as_percent_of_their_mean_size": 8.0}}}]}